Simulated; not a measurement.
{"formula": "SrAg2Sn2", "space_group": "I4/mmm", "property": "plasma frequency and Fermi velocity", "method": {"name": "r²SCAN", "program": "The DFT code and BoltzTraP2 26.3.1", "known_error": "In our tests on 28 metals, its plasma frequencies missed the measured ones by 13% in the median and were mostly too high, most of all in the magnets Fe and FeSn, at 1.7 and 2.6 times the measured."}, "notes": ["BoltzTraP2 interpolated the bands from 153 irreducible k-points. The sums over the Fermi surface are at 300 K, without spin–orbit coupling. The plasma frequency is Drude's, unscreened. All electrons are taken to have one mean free path λ, which isn't calculated. Correlations that make electrons heavier are left out."], "structure": {"cell": {"a": 4.698, "c": 11.632}, "sites": [["Sr", "2a", 0, 0, 0], ["Ag", "4d", 0, 0.5, 0.25], ["Sn", "4e", 0, 0, 0.3787]], "relaxed_in": "r²SCAN", "starting_structure": "a measured one from the Crystallography Open Database"}, "values": {"plasma_frequency_eV": 5.43, "rms_fermi_velocity_1e5_m_per_s": 9.56, "resistivity_times_mean_free_path_1e-16_ohm_m2": 16.1, "lowest_plasma_frequency_eV": 4.88, "highest_plasma_frequency_eV": 6.4, "resistivity_times_mean_free_path_along_best_axis_1e-16_ohm_m2": 12.2, "resistivity_times_mean_free_path_along_worst_axis_1e-16_ohm_m2": 19.3}, "ground_state": {"method": "r²SCAN", "program": "dft", "energy_above_hull_meV_per_atom": 0, "magnetic_order": "none"}, "notes_on_the_results": {"notes": ["The plasma frequency is 4.88 eV in the ab plane and 6.40 along c, with a root mean square of 5.43.", "The resistivity times λ is 19.3 × 10⁻¹⁶ Ω m² in the ab plane and 12.2 along c, with a harmonic mean of 16.1."]}, "run_times": {"this_property": ["r²SCAN single point with band energies, 3 runs (5 atoms, 400 k-points): from 8 s (bands at 153 k-points) to 26 s (bands at 320 k-points) on 4 vCPUs (AMD EPYC), summing to 44 s.", "BoltzTraP2, band interpolation and Boltzmann transport, 2 runs (5 atoms, 3 bands): 8 s (65 irreducible k-points) and 9 s (153 irreducible k-points) on 4 vCPUs (AMD EPYC).", "Together these used 4.1 vCPU-minutes."]}}